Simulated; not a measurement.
{"formula": "Ba2CaAg2S4", "space_group": "C2/m", "property": "phonon spectrum", "method": {"name": "harmonic phonons by finite displacements in r²SCAN+rVV10", "program": "The DFT code for the forces and phonopy 4.13 for the interpolation, with our own scripts for the force constants and sums", "known_error": "In our tests of r²SCAN on insulators without moments, the highest optical frequency at Γ, without any longitudinal shift, was typically 1.3% from the measured one (91 crystals) and the entropy at 298 K 1.2% (62), with nine in ten within about 6 and 4%, but one soft polar mode was 30% too low."}, "notes": ["The force constants are from frozen waves at 6 distinct wavevectors, on a superlattice that is at least 8 Å across.", "The LO–TO splitting is from Born charges and ε∞ found by perturbation theory with r²SCAN.", "The optical frequencies at Γ are without the shift of the longitudinal modes.", "On a superlattice under 10 Å across the displacements may be off by 5% or more, since it has few of the long waves on which they rest.", "The sums over the modes are given whether or not the crystal survives to each temperature, and leave out anharmonicity and thermal expansion.", "An instability between the calculated wavevectors could be missed, as could a weak one to a uniform strain.", "The Debye temperature is that of a Debye spectrum with the same mean frequency, and can lie far from the usual one, which rests on the sound waves.", "The dispersion's lines are in the reciprocal axes of the conventional cell, and run from Γ up to the wave that doubles the primitive cell. A point with * is interpolated, which is least sure for the lowest branches, and can make a real mode imaginary. At ζ = 0 the longitudinal modes have their shift for that direction. On a superlattice under 10 Å across, a low mode with * can be off by half or more, as one was in our test of HfVGe.", "Wavevectors q are in the reciprocal axes of the conventional cell.", "The remaining notes are on the crystal's structure and ground state.", "r²SCAN+rVV10 puts Cu's and Ag's filled d levels too high, so such a compound's gap is typically 0.6 to 1.1 eV too narrow, and can close."], "values": {"has_imaginary_modes": false, "highest_frequency_cm-1": 293, "optical_frequencies_at_gamma_cm-1": [52, 60, 65, 67, 77, 80, 91, 103, 104, 119, 137, 151, 167, 168, 181, 185, 192, 206, 211, 213, 232, 236, 259, 275], "highest_longitudinal_frequency_at_gamma_cm-1": 290, "frequencies_at_zone_boundary_cm-1": {"q = (0, 0, 1/2)": [33, 39, 56, 56, 65, 69, 70, 77, 84, 89, 96, 104, 104, 147, 149, 172, 174, 176, 187, 204, 210, 214, 219, 236, 243, 276, 293], "q = (1, 0, 0)": [38, 42, 57, 59, 64, 67, 73, 76, 86, 86, 92, 105, 107, 144, 148, 167, 185, 185, 196, 204, 209, 212, 230, 231, 246, 269, 277], "q = (1, 0, 1/2)": [41, 52, 53, 56, 60, 67, 69, 71, 87, 96, 96, 102, 103, 146, 165, 168, 178, 189, 193, 199, 200, 214, 216, 228, 259, 264, 288], "q = (1/2, 1/2, 1/2)": [41, 44, 62, 65, 72, 75, 75, 89, 96, 99, 104, 117, 147, 160, 167, 174, 182, 194, 207, 210, 217, 229, 232, 240, 249, 261, 264], "q = (1/2, 1/2, 0)": [43, 46, 68, 71, 71, 80, 81, 84, 87, 95, 106, 108, 144, 157, 164, 173, 183, 185, 212, 216, 221, 225, 230, 240, 258, 260, 264]}, "dispersion_cm-1": {"(ζ, 0, 0)": {"ζ = 0": [0, 0, 0, 53, 60, 65, 67, 77, 80, 91, 104, 106, 119, 141, 151, 167, 181, 185, 191, 206, 211, 213, 231, 236, 243, 275, 277], "ζ = 1/2*": [26, 27, 47, 58, 59, 66, 68, 75, 82, 86, 105, 106, 110, 143, 151, 167, 185, 186, 188, 205, 211, 214, 228, 238, 242, 272, 278], "ζ = 1": [38, 42, 57, 59, 64, 67, 73, 76, 86, 86, 92, 105, 107, 144, 148, 167, 185, 185, 196, 204, 209, 212, 230, 231, 246, 269, 277]}, "(0, ζ, 0)": {"ζ = 0": [0, 0, 0, 52, 60, 65, 67, 77, 80, 91, 103, 112, 119, 137, 151, 167, 168, 181, 192, 197, 211, 213, 232, 236, 259, 275, 277], "ζ = 1/2*": [44, 46, 67, 71, 73, 80, 81, 84, 85, 99, 100, 111, 144, 157, 164, 172, 185, 185, 211, 215, 222, 224, 234, 238, 258, 260, 264], "ζ = 1": [38, 42, 57, 59, 64, 67, 73, 76, 86, 86, 92, 105, 107, 144, 148, 167, 185, 185, 196, 204, 209, 212, 230, 231, 246, 269, 277]}, "(0, 0, ζ)": {"ζ = 0": [0, 0, 0, 52, 60, 65, 67, 77, 80, 91, 104, 105, 119, 139, 159, 167, 177, 181, 185, 206, 208, 211, 213, 236, 250, 275, 290], "ζ = 1/4*": [23, 27, 47, 55, 57, 68, 68, 77, 80, 90, 99, 100, 114, 144, 155, 169, 173, 182, 186, 205, 208, 210, 220, 232, 249, 275, 292], "ζ = 1/2": [33, 39, 56, 56, 65, 69, 70, 77, 84, 89, 96, 104, 104, 147, 149, 172, 174, 176, 187, 204, 210, 214, 219, 236, 243, 276, 293]}}, "density_of_states": {"bin_width_cm-1": 20, "percent_of_modes": [0, 2, 9, 16, 12, 7, 1, 8, 7, 7, 10, 9, 6, 6, 1]}, "mean_frequency_cm-1": 147, "mean_frequency_by_element_cm-1": {"Ag": 79, "Ba": 89, "Ca": 172, "S": 203}, "debye_temperature_of_the_mean_frequency_K": 282, "widest_gap_cm-1": 0, "zero_point_energy_meV_per_atom": 27.3, "vibrational_free_energy_meV_per_atom": {"50 K": 26, "100 K": 21, "200 K": -2, "298 K": -36, "600 K": -184, "1000 K": -440}, "vibrational_entropy_J_per_K_mol_atoms": {"50 K": 5.6, "100 K": 14.7, "200 K": 28.7, "298 K": 37.9, "600 K": 54.9, "1000 K": 67.5}, "isochoric_heat_capacity_J_per_K_mol_atoms": {"50 K": 9.3, "100 K": 17.1, "200 K": 22.4, "298 K": 23.7, "600 K": 24.6, "1000 K": 24.8}, "isochoric_specific_heat_at_298_K_J_per_g_K": 0.324, "mean_on_site_force_constant_N_per_m": {"Ag": 53, "Ba": 72, "Ca": 76, "S": 83}, "rms_displacement_along_one_axis_at_298_K_Å": {"Ag": 0.136, "Ba": 0.099, "Ca": 0.1, "S": 0.099}, "rms_displacement_along_one_axis_at_0_K_Å": {"Ag": 0.049, "Ba": 0.039, "Ca": 0.052, "S": 0.054}, "rms_displacement_by_axis_at_298_K_Å": {"Ag": {"a": 0.144, "b": 0.135, "c": 0.146}, "Ba": {"a": 0.098, "b": 0.1, "c": 0.102}, "Ca": {"a": 0.109, "b": 0.097, "c": 0.091}, "S": {"a": 0.101, "b": 0.099, "c": 0.099}}}, "structure": {"cell": {"a": 15.235, "b": 4.078, "c": 7.508, "beta": 110.78}, "sites": [["Ag", "4i", 0.3194, 0, 0.0029], ["Ba", "4i", 0.1305, 0, 0.566], ["Ca", "2a", 0, 0, 0], ["S", "4i", 0.206, 0, 0.2236], ["S", "4i", 0.4834, 0, 0.2521]], "relaxed_in": "r²SCAN+rVV10", "starting_structure": "a calculated one from the Alexandria database"}, "ground_state": {"method": "r²SCAN+rVV10", "program": "dft", "energy_above_hull_meV_per_atom": 29, "magnetic_order": "none"}, "notes_on_the_results": {"notes": ["The zone's boundary is listed only where a wave doubles the cell. The softest mode there has 54% of its kinetic energy on Ag, 31% on Ba and 12% on S, and moves the atoms mostly along b. Ag moves furthest.", "The spectrum has no gap wider than 6 cm⁻¹."]}, "run_times": {"this_property": ["r²SCAN+rVV10 single point, 86 runs: from 9 s (9 atoms, 112 k-points) to 24 s (18 atoms, 56 k-points) on 16 vCPUs, summing to 23 min.", "r²SCAN DFPT permittivity and Born charges with their ground state (9 atoms, 80 k-points, further k-points of its own for the field's response): 23 s on 16 vCPUs (AMD EPYC).", "phonopy, phonon spectrum and thermal properties from given force constants (9 atoms): 4 s on 4 vCPUs (AMD EPYC).", "phonopy, phonon density of states from given force constants (9 atoms): 2 s on 4 vCPUs (AMD EPYC).", "phonopy, phonon dispersion from given force constants (9 atoms): 2 s on 4 vCPUs (AMD EPYC).", "Together these used 6.3 vCPU-hours."]}}